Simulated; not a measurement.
{"formula": "GaAs", "space_group": "P6_3mc", "property": "point defect", "of": {"defect": "Zn on Ga's site"}, "method": {"name": "HSE06 supercell at one k-point, with the atoms held where r²SCAN left them after a search in PBEsol, and corrected for its size", "program": "VASP 6.6.1, with our DFT code for the band gap and the permittivities, and pydefect 0.10.1 for the correction", "known_error": "Only two deep acceptors' levels were checked, which were 0.06 and 0.13 eV deeper than measured."}, "notes": ["Charges from +1 to −1 were calculated, in a supercell of 48 atoms whose images lie 10.4 Å apart. There, at one mean-value k-point, away from Γ, VASP relaxed eight defect structures with PBEsol, and then, with r²SCAN, the best at each charge that the defect held. A relaxation stops, often at its first step in the second functional, once it is predicted to gain under 4 meV more in the first or 8 meV in the second, and that gain is counted. One that runs out of steps may have up to 50 meV left. The size correction (after Kumagai and Oba) uses a static permittivity of 12.7 to 13.4 by axis.", "Only the nearest neighbours are listed, so longer bonds may be left out.", "A shallow level's depth isn't the hybrid's own, since the model takes its mass and permittivity from the study in r²SCAN."], "caution": "Some of these results are doubtful; see the notes after them.", "values": {"host_band_gap_eV": 1.34, "stable_charges": [0, -1], "transition_levels": [{"charges": "0/-1", "above_valence_band_eV": 0.04, "below_conduction_band_eV": 1.31, "kind": "shallow acceptor"}]}, "measured": ["Measured on GaAs (zincblende, F-43m): defect level above the valence band 0.0307 eV (for Zn, acceptor).", "Measured on GaAs (phase not stated): defect level above the valence band 30.7 meV (for Zn, 5 K, acceptor, free-to-bound photoluminescence).", "Measured on GaAs (zincblende, F-43m): defect level above the valence band 0.031 eV (for Zn, acceptor).", "Measured on GaAs (F-43m): defect level above the valence band 0.031 eV (for Zn, shallow acceptor)."], "structure": {"cell": {"a": 3.994, "c": 6.587}, "sites": [["Ga", "2b", "1/3", "2/3", 0], ["As", "2b", "1/3", "2/3", 0.3739]], "relaxed_in": "r²SCAN", "starting_structure": "a calculated one from the Open Quantum Materials Database"}, "ground_state": {"method": "r²SCAN", "program": "our DFT code", "energy_above_hull_meV_per_atom": 11, "magnetic_order": "none"}, "notes_on_the_results": {"notes": ["VASP then ran HSE06 on two of the defect's structures and on the perfect cell, with the atoms held. Those are the states that were stable in r²SCAN or might become so, and the hybrid hasn't tested any other charge. The valence-band top is the perfect cell's highest level, moved by r²SCAN's step from its k-point to the true top, and the gap of 1.3 eV is HSE06's by our DFT code.", "As the Fermi level rises through the gap, the defect's charge goes from 0 to −1. (0/−1) is shallow: no deeper state of its hole was found, and a hydrogen-like model with a calculated band mass of 0.47 free-electron masses binds it by roughly 0.039 eV. No positive state was found to be stable in the gap.", "Counting from the valence-band top, the study from r²SCAN's energies, in the same gap, has (0/−1) shallow, about 0.039 eV from the valence-band top by a hydrogen-like model.", "At a charge of −1, it has 4 As at 2.42 Å, where Ga had 4 As at 2.45 Å.", "In HSE06 some of the charge is in a band at a charge of 0, so that state is left out.", "These further numbers aren't settled. A state at a charge of 0 isn't counted, since some of the charge is in a band. If it is counted, then by HSE06's own states, at 0 and −1, (0/−1) lies 0.02 eV inside the valence band. The energy of so spread a hole depends on the cell. At its one k-point, the perfect crystal's highest filled level lies 0.36 eV below the valence-band top, and the hole gains up to 0.12 eV by exchange with itself.", "The remaining notes are on the crystal's structure and ground state.", "The crystal lies 11 meV per atom above another structure of this formula, a measured one (COD 9008845) in space group F-43m.", "At its size, the gap in r²SCAN is typically 20 to 40% too narrow, by our tests, and can be under half the real one."]}, "run_times": {"this_property": ["Our DFT code, r²SCAN single point (4 atoms, 144 k-points): 5 s on 4 vCPUs (AMD EPYC).", "Our DFT code, HSE06 single point with band energies (4 atoms, 196 k-points, bands at 1 k-point): 20 s on 16 vCPUs (AMD EPYC).", "Our DFT code, r²SCAN single point with band energies (4 atoms, 320 k-points, bands at 4 k-points): 7 s on 4 vCPUs (AMD EPYC).", "Our DFT code, r²SCAN DFPT Γ-point phonons, permittivity and Born charges with their ground state (4 atoms, 320 k-points, 1,152-point k-mesh for the density and further k-points of its own for the field's response): 88 s on 4 vCPUs (AMD EPYC).", "pydefect, finite-size charge corrections, 8 runs: 2 to 3 s each on 4 vCPUs, summing to 21 s.", "Its runs, timed or not, include those on the perfect crystal, and the semilocal search for the defect's structures."]}}